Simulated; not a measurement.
{"formula": "C3H3O2Br", "space_group": "Cmc2_1", "property": "band gap", "method": {"name": "HSE06, without phonons or spin–orbit coupling, but for the values that name the coupling", "program": "dft", "known_error": "In our tests on crystals of molecules or rare-gas atoms, HSE06's gap was 2 to 4.6 eV narrower than our G₀W₀'s and 3.8 narrower than one measured band gap, though 0.3 above one edge of absorption."}, "notes": ["HSE06's band edges were sought on its k-mesh, at points where the ground state's bands lie at or near their edges, and where its own levels pointed to a narrower gap. So a place that symmetry doesn't fix is usually taken from those bands, and is only rough.", "Coordinates of k are in the reciprocal axes of the conventional cell."], "structure": {"cell": {"a": 6.16, "b": 10.655, "c": 6.343}, "sites": [["C", "4a", 0, 0.1377, 0], ["C", "4a", 0, 0.2152, 0.3519], ["C", "4a", 0, 0.2409, 0.1412], ["H", "4a", 0, 0.046, 0.0807], ["H", "4a", 0, 0.117, 0.3986], ["H", "4a", 0, 0.2536, 0.6414], ["O", "4a", 0, 0.1415, 0.805], ["O", "4a", 0, 0.299, 0.5009], ["Br", "4a", 0, 0.4061, 0.0363]], "relaxed_in": "r²SCAN+rVV10", "starting_structure": "a measured one from the Crystallography Open Database"}, "values": {"band_gap_eV": 4.01, "gap_type": "indirect", "valence_top_at": "Γ", "conduction_bottom_at": "near k = (0.33, 0, 0)", "least_direct_gap_eV": 4.07, "least_direct_gap_at": "Γ", "band_gap_with_spin_orbit_eV": 4.01}, "ground_state": {"method": "r²SCAN+rVV10", "program": "dft", "energy_above_hull_meV_per_atom": 289, "band_gap_eV": 3.18, "magnetic_order": "none"}, "notes_on_the_results": {"notes": ["Spin–orbit coupling doesn't change the gap in r²SCAN on this structure, and so is taken not to change HSE06's."]}, "run_times": {"this_property": ["HSE06 single point with band energies (18 atoms, 3×3×3 k-mesh, bands at 7 k-points): 16 s on 16 vCPUs (Intel Xeon).", "r²SCAN single point, 2 runs (18 atoms): 15 s (48 k-points) and 23 s (180 k-points) on 4 vCPUs (Intel Xeon).", "r²SCAN single point with band energies (18 atoms, 48 k-points, bands at 72 k-points): 5 s on 16 vCPUs (AMD EPYC).", "r²SCAN single point with band energies (18 atoms, 48 k-points, bands at 15 k-points): 16 s on 4 vCPUs (Intel Xeon).", "r²SCAN+SOC single point with band energies (18 atoms, 48 k-points, with a search for the band edges over many further k-points): 42 s on 16 vCPUs (Intel Xeon).", "Together these used 20 vCPU-minutes.", "Of these, the runs added for a study of the band edges with spin–orbit coupling (methods run: r²SCAN, r²SCAN+SOC) used 16 vCPU-minutes.", "A calculation may also rest on runs that weren't added for it."]}}